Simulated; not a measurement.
{"material": "amorphous La₅₀Ta₅₀ oxide", "family": "optical oxide films and glasses", "design": {"base": "La", "second": "Ta", "second_percent": 50, "third": null, "third_percent": 0, "fourth": null, "fourth_percent": 0}, "nominal_atomic_percent": {"La": 16.67, "O": 66.67, "Ta": 16.67}, "method": "One cell of this glass, which learned potentials quenched from the melt and DFT then relaxed. One cell's values scatter about the glass's. Springs kept the hot anions from pairing. So fast a quench leaves more disorder than a real glass has, and the composition may really crystallise or unmix. VASP then calculated the cells in r²SCAN+rVV10 at one k-point, without spin. A cell counts as relaxed if no force is over 0.15 eV/Å. A learned potential proposes how the ions follow a strain or a field, and directions in which it slides are pinned. That can leave one cell's modulus a fifth too high. The moduli are Voigt's averages, an upper bound. Neighbours are counted within 1.32 times the cation's usual distance to its three nearest anions, and their means are over the cations. The mean bond length averages each kind of bond's median. The formation energy is from the elements' crystals and molecules, whose runs had their own cutoff and k-meshes, with no correction. The electrons' responses are plain r²SCAN's. The spectrum is of independent electrons on a finer mesh, with the empty bands raised by HSE06's shift. Tauc's line is fitted where α is 30,000 to 200,000 per cm, and no gap is given where it ends well below the cells' lowest transitions. The index is at 633 nm, from ε∞ in a finite field, with that spectrum's dispersion.", "check_against_measurements": {"summary": "Against measurements on dense films and bulk glasses of oxides and oxynitrides, this method's mean error, and its root-mean-square error in a change, were: density 1% low and 5% (45 cases); Young's modulus 18% low and 21% (29 cases); index 1% high and 3% (34 cases); dielectric constant κ 3% low and 37% (76 cases); Tauc gap 13% low and 23% (31 cases, and 1 with no value). Over amorphous materials of all sorts, they were 1% high and 2% for 50 bond lengths, and 1% high and 13% for 53 coordination numbers. No formation energy or thermal conductivity was compared.", "properties": {"density": {"bar": "met", "least_change_taken_as_resolved": "12%"}, "Young's modulus": {"bar": "missed, with an error in a change of 21% (23% among films), against a bar of 11% and 64% for predicting no change", "least_change_taken_as_resolved": "26%"}, "refractive index": {"bar": "missed, with an error in a change of 4.1% among films, against a bar of 3.5% and 19% for predicting no change", "least_change_taken_as_resolved": "7%"}, "dielectric constant κ": {"bar": "missed, with an error in a change of 37% (45% among films), against a bar of 15% and 90% for predicting no change", "least_change_taken_as_resolved": "57%"}, "Tauc gap": {"bar": "missed, with an error in a change of 23%, against a bar of 9% and 39% for predicting no change", "least_change_taken_as_resolved": "26%"}, "mean bond length": {"bar": "missed, with an error in a change of 2.7% among films, against a bar of 2% and 22% for predicting no change", "least_change_taken_as_resolved": "4%"}, "mean coordination number": {"bar": "missed, with an error in a change of 13% (15% among films), against a bar of 10% and 69% for predicting no change", "least_change_taken_as_resolved": "17%"}}}, "known_limit": "In the comparison with measurements, five of nine films with much La or Zr had a calculated κ of 1.6 to 1.8 times the measured one, though two of LaLuO₃ had a third too little. So a rise in κ that comes from adding either may not be real.", "atoms_in_the_cell": {"La": 17, "O": 68, "Ta": 17}, "density_g_per_cm3": 7.156, "youngs_modulus_gpa": 83.977, "mean_coordination": 6.441, "mean_bond_length_angstrom": 2.251, "formation_energy_ev_per_atom": -3.457, "static_dielectric_constant": 21.869, "refractive_index": 2.067, "tauc_gap_ev": 5.044, "bulk_modulus_gpa": 84.547, "shear_modulus_gpa": 31.465, "electronic_dielectric_constant": 4.128, "hse06_gap_between_levels_at_gamma_ev": 4.759, "failures": [], "structure_from_the_learned_potential": {"cubic_cell_side_angstrom": 11.592, "positions_angstrom": {"La": [[1.31, 4.701, 7.962], [4.196, 4.14, 11.206], [4.412, 1.809, 8.136], [4.988, 1.858, 2.86], [2.632, 5.762, 3.079], [9.133, 2.209, 2.344], [9.902, 2.467, 7.431], [1.418, 11.03, 7.669], [6.167, 7.64, 10.495], [10.167, 6.897, 1.554], [1.382, 1.255, 2.191], [5.068, 9.714, 7.443], [10.447, 7.272, 5.727], [3.763, 10.086, 3.608], [3.582, 10.72, 11.003], [11.099, 7.879, 9.314], [10.777, 10.57, 0.606]], "O": [[1.618, 9.005, 8.943], [2.788, 3.134, 9.527], [5.725, 4.318, 3.886], [9.706, 9.43, 4.697], [10.518, 9.202, 7.287], [9.362, 6.807, 7.914], [7.45, 10.038, 10.582], [6.833, 9.85, 2.918], [5.828, 2.845, 0.98], [7.233, 5.797, 9.302], [2.779, 1.054, 6.388], [3.754, 0.174, 1.918], [1.634, 0.473, 9.953], [10.574, 5.746, 3.808], [1.62, 11.051, 3.829], [1.485, 10.364, 0.939], [0.769, 8.662, 5.066], [6.975, 5.644, 0.472], [11.206, 11.219, 5.723], [5.213, 0.986, 10.561], [6.44, 7.831, 8.022], [8.737, 9.077, 1.136], [1.465, 6.319, 9.655], [5.285, 0.148, 4.516], [8.084, 1.062, 9.888], [7.946, 7.519, 5.708], [0.14, 2.94, 9.141], [0.376, 2.45, 5.942], [3.399, 7.334, 7.682], [10.13, 10.014, 10.058], [10.72, 0.008, 2.82], [2.291, 2.753, 0.469], [3.053, 6.864, 4.995], [4.251, 6.281, 10.23], [6.375, 2.557, 6.093], [0.942, 6.53, 1.673], [3.116, 3.664, 6.724], [5.349, 8.637, 5.018], [7.48, 0.457, 1.019], [6.9, 7.061, 3.08], [10.846, 4.714, 6.478], [9.195, 3.344, 4.978], [2.807, 8.195, 2.582], [10.018, 0.16, 8.074], [7.256, 1.876, 3.86], [7.462, 10.293, 5.451], [8.037, 10.074, 7.828], [8.412, 3.103, 0.175], [5.535, 9.38, 0.62], [0.78, 6.903, 7.067], [9.584, 5.848, 11.089], [7.974, 4.366, 2.88], [7.329, 5.027, 6.282], [9.075, 3.869, 9.048], [4.455, 8.931, 9.622], [2.865, 2.456, 3.731], [4.581, 5.371, 1.766], [11.192, 2.922, 3.11], [8.714, 0.778, 5.976], [2.961, 9.658, 6.235], [6.366, 3.393, 10.041], [6.034, 0.312, 7.222], [11.517, 1.476, 0.239], [2.685, 8.281, 11.394], [1.392, 4.475, 4.687], [11.402, 8.251, 0.054], [3.671, 11.291, 8.561], [11.434, 8.952, 2.524]], "Ta": [[9.452, 10.506, 6.384], [1.478, 8.389, 1.248], [7.285, 3.722, 4.864], [7.19, 10.135, 1.035], [11.503, 10.268, 4.029], [2.208, 2.594, 5.511], [11.094, 4.141, 4.638], [8.67, 10.926, 9.334], [2.198, 7.89, 6.205], [6.441, 5.425, 2.279], [1.205, 2.166, 10.516], [2.924, 7.559, 9.539], [7.032, 8.64, 4.43], [7.605, 6.485, 7.521], [8.304, 4.596, 10.515], [6.807, 0.643, 5.551], [6.753, 1.886, 11.122]]}}, "structure_relaxed_by_dft": {"cubic_cell_side_angstrom": 11.483, "positions_angstrom": {"La": [[1.284, 4.62, 7.861], [4.021, 4.065, 11.098], [4.452, 1.978, 7.912], [4.938, 1.692, 2.625], [2.716, 5.851, 3.071], [9.188, 2.112, 2.364], [9.787, 2.416, 7.232], [1.49, 11.029, 7.529], [6.161, 7.593, 10.523], [9.914, 6.854, 1.547], [1.365, 1.171, 2.171], [5.164, 9.692, 7.475], [10.316, 7.179, 5.721], [3.658, 9.881, 3.749], [3.572, 10.601, 11.063], [11.016, 7.818, 9.251], [10.453, 10.516, 0.659]], "O": [[1.665, 8.813, 8.436], [2.654, 3.106, 9.378], [5.689, 4.392, 3.788], [9.489, 9.316, 4.635], [10.271, 9.059, 7.246], [9.246, 6.68, 7.971], [7.16, 9.959, 10.392], [6.837, 9.882, 2.884], [5.966, 3.159, 1.036], [7.109, 5.587, 9.301], [2.813, 1.104, 6.262], [3.556, 0.036, 1.984], [1.479, 0.34, 9.834], [10.44, 5.747, 3.744], [1.56, 10.975, 3.92], [1.322, 10.337, 0.98], [0.716, 8.688, 5.182], [7.347, 5.721, 0.471], [11.003, 11.118, 5.734], [5.736, 0.459, 0.392], [6.366, 7.697, 8.069], [8.44, 8.919, 0.969], [1.466, 6.209, 9.599], [5.155, 0.14, 4.427], [7.802, 1.128, 9.694], [7.843, 7.448, 5.754], [0.078, 2.79, 8.956], [0.437, 2.465, 5.815], [3.404, 7.017, 7.601], [9.922, 9.948, 9.979], [10.598, 0.063, 2.868], [2.373, 2.498, 0.399], [2.964, 7.07, 4.926], [4.235, 6.213, 10.207], [6.245, 2.558, 5.943], [0.918, 6.489, 1.683], [3.171, 3.713, 6.591], [5.375, 8.5, 4.906], [8.172, 0.378, 0.92], [7.017, 6.985, 3.002], [10.706, 4.677, 6.379], [9.173, 3.247, 4.816], [2.832, 8.174, 2.385], [9.794, 0.158, 7.982], [7.145, 1.84, 3.745], [7.303, 10.196, 5.446], [7.831, 9.964, 7.778], [8.37, 3.121, 0.049], [5.399, 9.225, 0.684], [0.712, 6.785, 7.029], [9.877, 5.804, 10.82], [7.973, 4.283, 2.825], [7.355, 4.905, 6.217], [8.963, 3.796, 8.863], [4.384, 8.828, 9.564], [2.932, 2.526, 3.576], [4.639, 5.513, 1.593], [11.232, 2.941, 3.023], [8.598, 0.772, 5.818], [3.052, 9.634, 6.257], [5.633, 2.694, 9.95], [6.011, 0.38, 7.149], [11.313, 1.533, 0.243], [2.385, 8.348, 11.108], [1.432, 4.529, 4.642], [11.14, 8.212, 0.094], [3.805, 11.37, 8.692], [11.244, 8.848, 2.566]], "Ta": [[9.24, 10.385, 6.351], [1.337, 8.356, 1.224], [7.231, 3.694, 4.717], [7.017, 10.175, 0.985], [11.35, 10.177, 4.063], [2.265, 2.661, 5.353], [11.014, 4.141, 4.539], [8.469, 10.868, 9.259], [2.15, 7.896, 6.347], [6.465, 5.341, 2.153], [1.118, 2.051, 10.371], [2.955, 7.424, 9.436], [7.065, 8.548, 4.323], [7.515, 6.368, 7.479], [8.477, 4.683, 10.371], [6.693, 0.654, 5.418], [6.813, 1.89, 11.18]]}}, "run_times": ["melt and quench on the learned potential PET-MAD-S 1.6, 4 runs (102 atoms): 7,654 to 8,829 s each on 4 vCPUs (AMD EPYC).", "r²SCAN+rVV10 relaxation in VASP, 6 runs (102 atoms): 805 to 7,633 s each on 16 vCPUs (AMD EPYC, Intel Xeon).", "r²SCAN response to a field in VASP, 4 runs (102 atoms): 2,048 to 4,645 s each on 16 vCPUs (AMD EPYC, Intel Xeon).", "r²SCAN+rVV10 force constants in VASP, 4 runs (102 atoms): 1,129 to 1,712 s each on 16 vCPUs (AMD EPYC, Intel Xeon).", "r²SCAN+rVV10 elastic constants in VASP, 6 runs (102 atoms): 863 to 3,049 s each on 16 vCPUs (AMD EPYC, Intel Xeon).", "HSE06 levels in VASP, 4 runs (102 atoms): 391 to 412 s each on 16 vCPUs (AMD EPYC, Intel Xeon).", "r²SCAN optical spectrum in VASP, 4 runs (102 atoms): 1,041 to 1,509 s each on 16 vCPUs (AMD EPYC, Intel Xeon).", "melt and quench on the learned potential PET-MAD-S 1.6 (with VASP's single points, to correct its pressure), 2 runs (102 atoms): 9,979 to 10,361 s each on 4 vCPUs (AMD EPYC)."]}